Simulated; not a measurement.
{"formula": "NaScAs2O7", "space_group": "C2", "property": "large polarons", "method": {"name": "r²SCAN, by Fröhlich's model and Feynman's solution of it, from the band masses, the Born charges and the vibrations at Γ", "program": "dft", "known_error": "In our tests on six simple semiconductors and halides, the electrons' coupling lay within 20% of the value that follows from measurements in five (listed by Devreese, arXiv:cond-mat/0004497) and was half of it in CuCl (whose measured phonon we took from memory), and holes, edges of d or f bands and compounds of Pb, Bi or Po weren't tested."}, "notes": ["Spin–orbit coupling is left out. Where an edge is made of the levels of As, other than s levels, it can change that carrier's mass severalfold, and the other values change with the mass.", "Masses are in electron masses, at the polar phonons' energy from each band edge, and α is the Fröhlich coupling. The model leaves out short-range forces, which can trap a carrier whatever its α.", "Here k is in the reciprocal vectors of the cell that is given.", "The remaining notes are on the crystal's structure and ground state.", "The gap in r²SCAN is typically 20 to 30% too narrow, by our tests."], "caution": "Some of these results are doubtful; see the notes after them.", "structure": {"cell": {"a": 6.959, "b": 8.74, "c": 4.828, "beta": 101.97}, "sites": [["Na", "2a", 0, 0, 0], ["Sc", "2a", 0, 0.3851, 0], ["As", "4c", 0.2143, 0.7162, 0.414], ["O", "2b", 0, 0.7925, 0.5], ["O", "4c", 0.123, 0.2051, 0.2807], ["O", "4c", 0.1685, 0.5476, 0.2535], ["O", "4c", 0.2384, 0.3531, 0.8039]], "relaxed_in": "r²SCAN", "starting_structure": "a calculated one from the Materials Project"}, "values": {"electron_frohlich_coupling": null, "electron_polaron_binding_meV": null, "electron_polaron_mass_m_e": null, "hole_frohlich_coupling": null, "hole_polaron_binding_meV": null, "hole_polaron_mass_m_e": null, "mean_longitudinal_polar_phonon_meV": null}, "ground_state": {"method": "r²SCAN", "program": "dft", "energy_above_hull_meV_per_atom": 0, "magnetic_order": "none"}, "notes_on_the_results": {"notes": ["A polar vibration is so soft that the coupling depends on small errors in the forces. The lowest polar one lies at 26 cm⁻¹, and its kinetic energy is 80% Na and 16% O. Adding (2.5 meV)² to the square of each vibration's energy changes the coupling by more than our limit of 8%.", "ε∞ is 3.13 and ε₀ is too large to be sure of, and 1/ε∞ − 1/ε₀, as a mean over directions, is 0.251. The longitudinal polar modes that screen most lie between 5 and 120 meV. One mean stands for them only roughly. Of all this, only ε∞ counts as a value.", "Electrons, at Γ: the conductivity mass is 0.55, and α uses ⟨√m⟩² = 0.56. Summed over the polar modes, α is 3.93, and with a mean phonon of 41 meV the length √(ħ/2mω) is 12.9 Å. The polaron is bound by 172 meV, and its mass is 1.4. None of these numbers for the electrons counts as a value, since they rest on that soft vibration.", "Holes, at the zone-boundary point k = (0, 0, 0.5): the conductivity mass is 4.0, and α uses ⟨√m⟩² = 4.8. Summed over the polar modes, α is 12.10, and with a mean phonon of 40 meV the length √(ħ/2mω) is 4.5 Å. The polaron is bound by 738 meV, and its mass is 3400. With the band's anisotropy, the coupling is taken to add to the polaron's mass as α = 15.14 would in a round band. By direction and band, the masses run from about 1.8 to 14 or more, so one mass stands for them only roughly. The polaron's binding and mass are unsure, since so strongly coupled a carrier may well trap itself and hop, which a large polaron's model doesn't describe. None of these numbers for the holes counts as a value, since they rest on that soft vibration, and since in r²SCAN another valley at a point near k = (0, 0.01, 0), or a flat stretch of the band, lies within 0.05 eV of their edge, and the model leaves that out.", "The lowest vibration at Γ, at 26 cm⁻¹, is too near zero to tell whether the crystal would distort."]}, "run_times": {"this_property": ["r²SCAN DFPT Γ-point phonons, permittivity and Born charges with their ground state (11 atoms, 75 k-points, further k-points of its own for the field's response): 15 s on 16 vCPUs (AMD EPYC).", "r²SCAN single point with band energies, 4 runs (11 atoms, 75 k-points): from 8 s (bands at 5 k-points) to 22 s (bands at 105 k-points) on 4 vCPUs (AMD EPYC), summing to 61 s.", "Together these used 8.1 vCPU-minutes."]}}